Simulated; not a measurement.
{"formula": "Na6AtBr5", "space_group": "C2/m", "property": "relaxed structure and formation energy", "method": {"name": "r²SCAN+rVV10", "program": "our DFT code", "known_error": "On compounds with a large volume per atom in our tests, it missed measured formation enthalpies by 0.06 eV per atom and volumes by 1.7% on average."}, "notes": ["A learned potential took the relaxation's first steps, and DFT finished it. No distortion of lower symmetry was looked for, except any that an order of spins or orbitals brings, so the crystal may be unstable against one.", "The values with spin–orbit coupling rest on a further run, with no atom moved. All the others leave it out. In our tests on six compounds, our DFT code and VASP differed by 0.01 eV per atom on average in the coupling's effect on the formation energy.", "The hull is built from a list of measured and predicted phases of these elements, in the same method. Most of those were relaxed by a learned potential and then loosely by DFT, which in a few left the potential's cell as it was.", "A label such as Na1 counts that element's sites, in the structure's order.", "The formation energy is relative to bcc Na, solid At₂ (a calculated form, as the solid has never been made) and solid Br₂.", "Our list of phases has no other structure of this formula, so none was compared.", "Nearly all the compounds of At from which the hull is built are copies of like elements' compounds, so a missing competing phase is likelier than usual.", "Spin–orbit coupling, left out unless a result names it, is strong in At. In our r²SCAN tests it raised four astatides' formation energies by 0.2 eV per At atom, lowered KAtF₄'s by as much, and narrowed the astatides' gaps by up to 0.9 eV.", "Astatine has no stable isotope, so this crystal is radioactive.", "The gap in r²SCAN+rVV10 is typically 20 to 30% too narrow, by our tests.", "With spin–orbit coupling a gap in r²SCAN+rVV10 is usually too narrow, so it needn't be nearer the real one than the gap without."], "values": {"formation_energy_eV_per_atom": -1.694, "energy_above_hull_meV_per_atom": 16, "band_gap_eV": 4.15, "gap_is_direct": true, "least_direct_gap_eV": 4.15, "density_g_per_cm3": 3.78, "volume_Å3_per_atom": 27.37, "magnetic_order": "none", "formation_energy_with_spin_orbit_eV_per_atom": -1.671, "band_gap_with_spin_orbit_eV": 3.57, "least_direct_gap_with_spin_orbit_eV": 3.57, "dimensions_of_bonding": 3, "is_polar": false, "nearest_neighbours_Å": {"Na–Br": 2.87, "Na–At": 3.15}, "neighbours": {"Na1": "5 Br (1 at 2.87, 2 at 3.00 and 2 at 3.02 Å) and 1 At at 3.16 Å [NaBr₅At octahedron, angles 87 to 93°]", "Na2": "5 Br at 2.89 to 3.05 Å and 1 At at 3.15 Å [NaBr₅At octahedron, angles 86 to 93°]", "At": "6 Na (4 at 3.15 and 2 at 3.16 Å)", "Br1": "6 Na (2 at 2.87 and 4 at 3.04 Å)", "Br2": "6 Na (4 at 2.99 and 2 at 3.00 Å)", "Br3": "6 Na (2 at 2.89, 2 at 3.02 and 2 at 3.05 Å)"}, "lowest_mixture_of_other_formulas": [{"formula": "NaBr", "space_group": "Fm-3m", "share_of_atoms": 0.833, "formation_energy_eV_per_atom": -1.8, "structure_is_from": "the Materials Project"}, {"formula": "NaAt", "space_group": "Fm-3m", "share_of_atoms": 0.167, "formation_energy_eV_per_atom": -1.26, "structure_is_by_analogy": true}], "energy_above_that_mixture_meV_per_atom": 16}, "structure": {"cell": {"a": 7.388, "b": 12.788, "c": 7.378, "beta": 109.54}, "sites": [["Na", "4i", 0.2645, 0, 0.7408], ["Na", "8j", 0.2382, 0.3241, 0.7429], ["At", "2a", 0, 0, 0], ["Br", "2d", 0, 0.5, 0.5], ["Br", "4g", 0, 0.3335, 0], ["Br", "4h", 0, 0.165, 0.5]], "relaxed_in": "r²SCAN+rVV10", "before_relaxation": {"source": "a guess, made by putting other elements into another crystal's structure, with its cell estimated from like compounds, by learned potentials and a fit to DFT's volumes", "space_group": "C2/m", "cell": {"a": 7.413, "b": 12.872, "c": 7.41, "beta": 109.6}, "sites": [["Na", "4i", 0.2688, 0, 0.7406], ["Na", "8j", 0.2354, 0.3217, 0.7414], ["At", "2a", 0, 0, 0], ["Br", "2d", 0, 0.5, 0.5], ["Br", "4g", 0, 0.3334, 0], ["Br", "4h", 0, 0.162, 0.5]]}}, "notes_on_the_results": {"notes": ["Through its 5 Br, each Na shares edges with 8 Na, and corners with 9 Na (Na–Br–Na 95 to 180°). That count leaves out At.", "The relaxed crystal is itself among the listed phases, one built by analogy with a form of Na₆IBr₅.", "No moments survive from a start with parallel spins.", "The band gap is direct, at Γ. The valence bands are as high at the zone-boundary point k = (0, 1, 0), to within 0.01 eV. Here k is in the reciprocal axes of the conventional cell."]}, "run_times": {"relaxation_and_ground_state": ["The learned potential PET-MAD, first guess at the structure, which DFT may not use (12 atoms): 27 s on 4 vCPUs (Intel Xeon).", "Our DFT code, r²SCAN+rVV10 single point, 2 runs (12 atoms, 3×3×3 k-mesh): 26 s and 66 s (spin-polarised) on 4 vCPUs (Intel Xeon).", "Our DFT code, r²SCAN+rVV10 single point (12 atoms, 5×5×5 k-mesh): 12 s on 16 vCPUs (Intel Xeon).", "Our DFT code, r²SCAN+rVV10 relaxation (12 atoms, 3×3×3 k-mesh, 6 steps): 39 s on 16 vCPUs (Intel Xeon).", "Our DFT code, r²SCAN+rVV10 single point with band energies (12 atoms, 3×3×3 k-mesh, bands at 77 k-points): 12 s on 16 vCPUs (Intel Xeon).", "Our DFT code, r²SCAN+rVV10 single point with band energies (12 atoms, 3×3×3 k-mesh, bands at 10 k-points): 31 s on 4 vCPUs (Intel Xeon).", "Our DFT code, r²SCAN+rVV10+SOC single point with band energies, 2 runs (12 atoms, 3×3×3 k-mesh): 36 s (bands at 10 k-points) and 2.2 min (with a search for the band edges over many further k-points) on 16 vCPUs.", "Together these used 71 vCPU-minutes."]}}